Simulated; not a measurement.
{"formula": "SrNi2Ir", "space_group": "R3m", "property": "electric field gradients and quadrupole couplings", "method": {"name": "r²SCAN", "program": "our DFT code", "known_error": "These runs use our DFT code's usual PAW data, as the ground state did."}, "notes": ["The gradients are for atoms at rest. Vzz is the tensor's principal value of largest size. A coupling is the size of eQVzz/h, for the isotope's tabulated quadrupole moment Q (Stone, IAEA, INDC(NDS)-0833, 2021). A site's number counts its element's sites in the structure's order.", "Spin–orbit coupling is left out, which can move the gradients at and beside Ir. In our tests it moved some heavy elements' by next to nothing, and Bi's in Bi₂Se₃ by over half.", "The gradients are those of the magnetic state, whose order, uneven filling of the orbitals or slight distortion can give a site a gradient or an asymmetry that the structure's symmetry forbids. Where it makes a site's atoms differ, the largest is given. An NQR line leaves out the hyperfine field of that order, which would split it."], "caution": "Some of these results are doubtful; see the notes after them.", "values": {"sites": {"Sr": {"Vzz_1e21_V_per_m2": -10.6, "asymmetry": 0.0, "isotope": "87Sr", "quadrupole_coupling_size_MHz": 77.9, "highest_NQR_line_MHz": 13.0}, "Ni1": {"Vzz_1e21_V_per_m2": -0.53, "asymmetry": 0.0, "isotope": "61Ni", "quadrupole_coupling_size_MHz": 2.08, "highest_NQR_line_MHz": 1.04}, "Ni2": {"Vzz_1e21_V_per_m2": -4.69, "asymmetry": 0.0, "isotope": "61Ni", "quadrupole_coupling_size_MHz": 18.4, "highest_NQR_line_MHz": 9.18}, "Ir": {"Vzz_1e21_V_per_m2": 17.3, "asymmetry": 0.0, "Vzz_axis": "along c", "isotope": "191Ir", "quadrupole_coupling_size_MHz": 342, "highest_NQR_line_MHz": 171}}}, "structure": {"cell": {"a": 4.167, "c": 15.787}, "sites": [["Sr", "3a", 0, 0, 0], ["Ni", "3a", 0, 0, 0.1786], ["Ni", "3a", 0, 0, 0.4933], ["Ir", "3a", 0, 0, 0.8156]], "relaxed_in": "r²SCAN", "starting_structure": "a calculated one from the Alexandria database"}, "ground_state": {"method": "r²SCAN", "program": "our DFT code", "energy_above_hull_meV_per_atom": 49, "magnetic_order": "ferromagnetic", "kind_of_order_is_decided_in_this_method": false}, "notes_on_the_results": {"notes": ["By Löwdin's projections in our DFT code, Ir's d orbitals hold 8.09 electrons, and dxy + dx²−y² − (dxz + dyz)/2 − dz² is −0.37, with z along the axis of Vzz. These counts move charge from anions to cations, so they compare only between sites with like neighbours, and to about 0.03 electron. A positive imbalance makes Vzz more positive, but uneven p orbitals, which aren't counted, often outweigh it.", "The gradient at Ir is less sure than the known error says.", "The gradient at Ni1 and Ni2 is less sure than the known error says. In our repeats of gradients over 0.3 × 10²¹ V/m² that passed our other checks, our DFT code's and VASP's sizes differed by over a quarter at 17 of 48 sites of Ni, against 4% of the sites of most other elements.", "At Sr, Ni1 and Ni2, a coarser mesh of k-points may change the gradient by up to a quarter, or by 0.04 × 10²¹ V/m² where it is small.", "The remaining notes are on the crystal's structure and ground state.", "Another structure of this formula, one from Alexandria in space group R-3m, lies 25 meV per atom below the crystal.", "The magnetic order is undecided, since the lowest states are too close to rank with confidence. DFT often gives a metal weak moments that the real one lacks, so this one's may not be real."]}, "run_times": {"this_property": ["Our DFT code, r²SCAN single point with electric field gradients (4 atoms, 15,680 k-points, spin-polarised): 1.9 min on 16 vCPUs (Intel Xeon).", "Our DFT code, r²SCAN single point with electric field gradients on a coarser k-mesh as a check (4 atoms, 5,292 k-points, spin-polarised): 4.6 min on 4 vCPUs (Intel Xeon).", "Our DFT code, r²SCAN single point (4 atoms, 3,456 k-points, spin-polarised): 56 s on 16 vCPUs (Intel Xeon).", "Together these used 64 vCPU-minutes."]}}